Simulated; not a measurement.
{"formula": "Ca3SiO5", "space_group": "Cm", "property": "spin–orbit splittings at the band edges", "method": {"name": "r²SCAN with spin–orbit coupling", "program": "dft", "known_error": "In our tests on 11 semiconductors with no atom heavier than tellurium, r²SCAN's split-off energies were typically 5% under the measured ones (in Carrier and Wei, arXiv:cond-mat/0403409), while its gaps are usually too narrow, and its spin splittings have had only one test against measurement (Sakano et al., arXiv:1205.3005)."}, "notes": ["The bands, and so the gap, were made self-consistent with spin–orbit coupling, with no atom moved.", "The remaining notes are on the crystal's structure and ground state.", "The gap in r²SCAN is typically 20 to 30% too narrow, by our tests."], "structure": {"cell": {"a": 12.198, "b": 7.082, "c": 9.198, "beta": 116.02}, "sites": [["Ca", "2a", 0, 0, 0], ["Ca", "2a", 0.146, 0, 0.614], ["Ca", "2a", 0.4157, 0, 0.352], ["Ca", "4b", 0.1794, 0.2476, 0.3079], ["Ca", "4b", 0.2067, 0.2384, 0.9472], ["Ca", "4b", 0.4219, 0.261, 0.6595], ["Si", "2a", 0.4699, 0, -0.0006], ["Si", "2a", 0.6903, 0, 0.6613], ["Si", "2a", 0.8934, 0, 0.2941], ["O", "2a", 0.0223, 0, 0.2754], ["O", "2a", 0.0526, 0, 0.7849], ["O", "2a", 0.2143, 0, 0.1543], ["O", "2a", 0.2956, 0, 0.5224], ["O", "2a", 0.3206, 0, 0.9004], ["O", "2a", 0.5227, 0, 0.1982], ["O", "2a", 0.7483, 0, 0.5312], ["O", "2a", 0.7667, 0, 0.1289], ["O", "2a", 0.7996, 0, 0.8441], ["O", "4b", 0.0202, 0.3113, 0.9476], ["O", "4b", 0.1077, 0.3141, 0.6426], ["O", "4b", 0.3893, 0.3111, 0.3924]], "relaxed_in": "r²SCAN", "starting_structure": "a calculated one from the Alexandria database"}, "values": {"r²SCAN_gap_without_the_coupling_eV": 4.49, "r²SCAN_gap_with_the_coupling_eV": 4.49, "valence_top_at": "Γ", "conduction_bottom_at": "Γ", "valence_spin_splitting_meV": 0, "valence_spin_splitting_coefficient_α_eV_Å": "under 0.05", "conduction_spin_splitting_meV": 0, "conduction_spin_splitting_coefficient_α_eV_Å": "under 0.05"}, "ground_state": {"method": "r²SCAN", "program": "dft", "energy_above_hull_meV_per_atom": 56, "magnetic_order": "none"}, "notes_on_the_results": {"notes": ["Without the coupling, neither edge is a threefold level that lies clear of the other bands, so no split-off energy is given.", "Spins at the valence edge: the band's two branches lie within 1 meV of each other. Near Γ they have no splitting that is linear in k, or one with a coefficient under 0.05 eV Å. The fit gives about 0.012, which is too small to be resolved here.", "Spins at the conduction edge: the band's two branches lie within 1 meV of each other. Near Γ they have no splitting that is linear in k, or one with a coefficient under 0.05 eV Å.", "The remaining notes are on the crystal's structure and ground state.", "Another structure of this formula, one from the Materials Project in space group P-1, lies 40 meV per atom below the crystal."]}, "run_times": {"this_property": ["r²SCAN+SOC single point with band energies (27 atoms, 30 k-points, with a search for the band edges over many further k-points): 2.0 min on 16 vCPUs (AMD EPYC)."]}}